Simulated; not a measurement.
{"formula": "Ba2NiWO6", "space_group": "Fm-3m", "property": "lattice thermal conductivity", "of": {"temperature_K": 600}, "method": {"name": "the phonons' Boltzmann equation with three-phonon, four-phonon and isotope scattering but none by spins, and wave-like tunnelling between branches, on forces from r²SCAN+U", "program": "The DFT code, phono3py 4.13 and FourPhonon 1.3, with our own scripts for the force constants", "known_error": "In our test of r²SCAN near 300 K on 44 crystals that are bonded in three dimensions, it lay typically 13% above single crystals' measured values and 50% above polycrystals', and one in ten was off by a factor of 2. None of those was a metal or a magnet, or held hydrogen."}, "notes": ["The conductivity is a mean over directions, for the perfect lattice as it is at 0 K, whether or not that survives to this temperature.", "The force constants were fitted to the forces in 26 randomly displaced supercells, with Born charges found by perturbation theory with PBEsol+U, on the crystal as relaxed in that, with a U of 6.2 eV on Ni and 6.2 eV on W.", "The strongest bonds set the cubic forces' share, which says little of a loosely held atom.", "The carriers' medians are weighted by the heat that each mode carries, and that of the free path needn't be the product of the other two. These medians follow whichever modes still carry the heat, so more scattering can raise them.", "Branches are counted from the lowest at each wavevector.", "The phonons' mesh has 729 wavevectors, and a listed mode's share of the heat is that of all its equivalent wavevectors together. The modes nearest Γ also stand for the longer waves that the mesh misses, so their shares, and those of the lowest frequencies, depend on the mesh.", "Tunnelling between branches is in the conductivity, and is left out of the shares of the heat and of the medians.", "The grains' walls are taken to scatter every phonon.", "The heat capacity and the diffusivity too are the vibrations' alone.", "Wavevectors q are in the reciprocal axes of the conventional cell.", "The values leave out spin–orbit coupling.", "The remaining notes are on the crystal's structure and ground state.", "In our tests on oxides of divalent Mn or Ni, the gap in r²SCAN with a U was mostly too narrow, by up to 1.8 eV.", "r²SCAN+U can choose the wrong magnetic order, or give one to a crystal that really has none."], "structure": {"cell": {"a": 8.087}, "sites": [["Ba", "8c", 0.25, 0.25, 0.25], ["Ni", "4a", 0, 0, 0], ["W", "4b", 0.5, 0.5, 0.5], ["O", "24e", 0.2615, 0, 0]], "relaxed_in": "r²SCAN+U (U = 2.4 eV on Ni and 3 eV on W)", "starting_structure": "a measured one from the Crystallography Open Database"}, "values": {"conductivity_W_per_m_K": 3.1, "isotopically_pure_conductivity_W_per_m_K": 3.1, "conductivity_in_100_nm_grains_W_per_m_K": 2.6, "frequency_below_which_heat_is_carried_in_100_nm_grains_cm-1": {"50%": 81, "90%": 397}, "percent_of_heat_by_the_lowest_three_branches_in_100_nm_grains": 60, "lattice_thermal_diffusivity_mm2_per_s": 1.1, "isochoric_heat_capacity_MJ_per_m3_K": 2.94, "heat_carriers": {"median_free_path_nm": 12, "median_speed_km_per_s": 2.6, "median_lifetime_ps": 4.7, "percent_of_heat_capacity_that_carries_half_the_heat": 1.0}, "frequency_below_which_heat_is_carried_cm-1": {"50%": 76, "90%": 359}, "percent_of_heat_by_frequency_cm-1": {"0 to 50": 35, "50 to 100": 30, "100 to 150": 10, "150 to 200": 7, "200 to 250": 3, "250 to 300": 1, "300 to 350": 3, "350 to 400": 3, "400 to 450": 3, "over 450": 4}, "percent_of_heat_by_branch": {"1": 17, "2": 21, "3": 29, "4": 1, "5": 2, "6": 3, "7 to 30": 27}, "modes_that_carry_the_most_heat": [{"branch": 3, "at": "q = (1/9, 1/9, 1/9)", "equivalent_wavevectors": 8, "frequency_cm-1": 46, "speed_km_per_s": 5.6, "lifetime_ps": 14, "percent_of_heat": 10.1}, {"branch": 3, "at": "q = (1/3, 1/9, 1/9)", "equivalent_wavevectors": 24, "frequency_cm-1": 81, "speed_km_per_s": 4.8, "lifetime_ps": 5.3, "percent_of_heat": 5.7}, {"branch": 2, "at": "q = (2/9, 0, 0)", "equivalent_wavevectors": 6, "frequency_cm-1": 31, "speed_km_per_s": 3.2, "lifetime_ps": 26, "percent_of_heat": 4.3}, {"branch": 1, "at": "q = (2/9, 0, 0)", "equivalent_wavevectors": 6, "frequency_cm-1": 31, "speed_km_per_s": 3.2, "lifetime_ps": 26, "percent_of_heat": 4.3}, {"branch": 3, "at": "q = (2/9, 2/9, 0)", "equivalent_wavevectors": 12, "frequency_cm-1": 71, "speed_km_per_s": 5.0, "lifetime_ps": 6.3, "percent_of_heat": 4.1}, {"branch": 2, "at": "q = (2/9, 2/9, 0)", "equivalent_wavevectors": 12, "frequency_cm-1": 43, "speed_km_per_s": 3.1, "lifetime_ps": 12, "percent_of_heat": 3.1}, {"branch": 3, "at": "q = (2/9, 2/9, 2/9)", "equivalent_wavevectors": 8, "frequency_cm-1": 87, "speed_km_per_s": 4.7, "lifetime_ps": 8.6, "percent_of_heat": 2.9}, {"branch": 2, "at": "q = (1/3, 1/9, 1/9)", "equivalent_wavevectors": 24, "frequency_cm-1": 48, "speed_km_per_s": 2.8, "lifetime_ps": 6.8, "percent_of_heat": 2.6}], "heat_capacity_weighted_anharmonic_linewidth_percent_of_frequency": 3.2, "cubic_forces_at_classical_thermal_displacements_percent_of_harmonic": 22, "four_phonon_percent_of_heat_carrying_phonons_scattering": 13, "tunnelling_percent_of_conductivity": 12}, "ground_state": {"method": "r²SCAN+U", "program": "dft", "energy_above_hull_meV_per_atom": 0, "magnetic_order": "antiferromagnetic"}, "notes_on_the_results": {"notes": ["The forces are those of the antiferromagnetic state that was calculated, at 0 K. Its spins then have less symmetry than the crystal, so the fit averages the force constants over their domains, and misses the harmonic forces by 1.2%. Heat that the spins carry is left out, and so is their scattering of phonons. That scattering would lower the lattice's part, above all where the spins are disordered. In our test at 300 K, MnF₂, MnO and MnTe, and NiO and Fe₂O₃ with a U, came out at 0.7 to 1.4 times their measured conductivities, but Cr₂O₃ at 3.4 times.", "The conductivity would be 15% higher without four-phonon scattering, and unchanged in the relaxation-time approximation.", "Our own correction for the longest sound waves, which phono3py's mesh samples poorly, gives 12% of the conductivity.", "Tunnelling isn't calculated again for the mean values without four-phonon scattering, with one isotope of each element and in grains, but is held at 0.38 W/(m K).", "By the fitted force constants, the lowest optical mode at Γ is 124 cm⁻¹, with 100% of its kinetic energy on Ba; and the lowest mode of the waves that double the cell, at L, is 78 cm⁻¹, moving the atoms mostly across the wavevector, with 60% of its kinetic energy on Ba and 31% on W.", "A separate calculation of its harmonic spectrum, by frozen waves, found no imaginary mode at its own wavevectors."]}, "run_times": {"this_property": ["Drawing of randomly displaced supercells: 1 s on 4 vCPUs (AMD EPYC).", "r²SCAN+U single point, 30 runs (spin-polarised): from 19 s (60 atoms, 6 k-points) to 70 s (100 atoms, 2×2×2 k-mesh) on 16 vCPUs (AMD EPYC), summing to 19 min.", "PBEsol+U single point, 2 runs (20 atoms, spin-polarised): 6 s (32 k-points) and 36 s (196 k-points) on 4 vCPUs (Intel Xeon).", "PBEsol+U relaxation (20 atoms, 32 k-points, spin-polarised, 5 steps): 25 s on 4 vCPUs (Intel Xeon Platinum 8259CL).", "PBEsol+U single point with band energies, 3 runs (20 atoms, 196 k-points, spin-polarised): from 47 s (bands at 22 k-points) to 63 s (bands at 47 k-points) on 4 vCPUs (Intel Xeon), summing to 2.7 min.", "PBEsol+U DFPT permittivity and Born charges with their ground state (20 atoms, 32 k-points, 144-point k-mesh for the field's response in a reduced basis, spin-polarised): 2.1 min on 16 vCPUs (AMD EPYC).", "phono3py and FourPhonon, phonon Boltzmann transport with three-phonon scattering and randomly sampled four-phonon processes, after a fit of force constants to given forces (10 atoms, 729 three-phonon q-points): 47 s on 16 vCPUs (AMD EPYC).", "Together these used 6.2 vCPU-hours."]}}